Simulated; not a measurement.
{"formula": "Fe2P2O7·2H2O", "space_group": "P2_1/c", "property": "band gap and magnetic moments under pressure", "method": {"name": "r²SCAN+U (U = 2.5 eV on Fe), from cells of slightly less and more volume with the shape and atoms relaxed, at 0 K", "program": "dft", "known_error": "In our tests of r²SCAN on nine mostly stiff crystals without moments, the gap's dE/d ln V was on average 1.0 eV from the measured one and its dE/dP 7 meV per GPa, though a soft crystal's error per GPa can be many times that, and those tests say nothing of a magnet's slopes."}, "notes": ["The remaining notes are on the crystal's structure and ground state.", "In our tests on oxides, the gap in r²SCAN with a U missed measured ones by 0.5 eV on average, and was about as often too wide as too narrow.", "r²SCAN+U can choose the wrong magnetic order, or give one to a crystal that really has none."], "values": {"gap_slope_with_pressure_meV_per_GPa": -32.1, "gap_slope_with_log_volume_eV": 2.0, "least_direct_gap_slope_with_log_volume_eV": 2.0, "log_moment_slope_with_log_volume": 0.01, "hydrostatic_bulk_modulus_GPa": 62.2}, "structure": {"cell": {"a": 6.461, "b": 14.2, "c": 9.271, "beta": 127.66}, "sites": [["Fe", "4e", 0.1864, 0.1107, 0.4209], ["Fe", "4e", 0.2875, 0.7458, 0.8418], ["H", "4e", 0.0158, 0.5503, 0.6825], ["H", "4e", 0.1617, 0.0243, 0.7639], ["H", "4e", 0.3506, 0.601, 0.5222], ["H", "4e", 0.4578, 0.1723, 0.8254], ["P", "4e", 0.1551, 0.1875, 0.0814], ["P", "4e", 0.3827, 0.5848, 0.1449], ["O", "4e", 0.047, 0.5032, 0.2873], ["O", "4e", 0.0665, 0.2018, 0.1996], ["O", "4e", 0.064, 0.6623, 0.6146], ["O", "4e", 0.1913, 0.6433, 0.1516], ["O", "4e", 0.3309, 0.2311, 0.6063], ["O", "4e", 0.3353, 0.0944, 0.1582], ["O", "4e", 0.3202, 0.019, 0.6267], ["O", "4e", 0.4224, 0.6239, 0.0101], ["O", "4e", 0.4742, 0.6507, 0.5527]], "relaxed_in": "r²SCAN+U (U = 2.5 eV on Fe)", "starting_structure": "a measured one from the Crystallography Open Database"}, "ground_state": {"method": "r²SCAN+U", "program": "dft", "energy_above_hull_meV_per_atom": 0, "band_gap_eV": 3.43, "magnetic_order": "antiferromagnetic"}, "notes_on_the_results": {"notes": ["With 2% less and more volume (steps of 0.02 in ln V), and the shape and atoms relaxed, in the same magnetic order, the pressure changes by +1.31 and −1.18 GPa, which is a bulk modulus of 62.2 GPa. Each 1% of volume changes a by 0.25%, b by 0.47% and c by 0.14%, and the angles too.", "The r²SCAN+U gap changes by −41 meV when squeezed and by +39 meV when stretched, so dE/d ln V is 2.00 eV and dE/dP is −32.1 meV per GPa.", "The gap stays direct, so the least direct gap has nearly the same slope.", "The integral of the spin density's size, which is 0.47 μB per atom, changes by −0.03% when squeezed and by +0.02% when stretched, so d ln m/d ln V is 0.01."]}, "run_times": {"this_property": ["r²SCAN+U relaxation in a fixed cell, 7 runs (136 atoms, 36 k-points, spin-polarised): from 5.2 min (6 steps) to 19 min (8 steps) on 16 vCPUs, summing to 72 min.", "r²SCAN+U single point with band energies, 3 runs (136 atoms, 36 k-points, bands at 16 k-points, spin-polarised): 3.4 to 9.4 min each on 16 vCPUs (Intel Xeon), summing to 18 min.", "Together these used 24 vCPU-hours."]}}